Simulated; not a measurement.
{"formula": "ZnCrP2O7", "space_group": "P-1", "property": "altermagnetism and spin splitting", "method": {"name": "r²SCAN+U (U = 1 eV on Cr)", "program": "dft", "known_error": "Its classing of a given order agreed with a second analysis for all 137 antiferromagnets in our tests, so it is as sure as the calculated order and structure."}, "notes": ["These values belong to the calculated collinear order, which may well not be the real one, and another order would have others.", "The remaining notes are on the crystal's structure and ground state.", "In our tests on oxides, the gap in r²SCAN with a U missed measured ones by 0.5 eV on average, and was about as often too wide as too narrow.", "r²SCAN+U can choose the wrong magnetic order, or give one to a crystal that really has none."], "structure": {"cell": {"a": 6.24, "b": 6.359, "c": 7.136, "alpha": 69.93, "beta": 75.1, "gamma": 81.16}, "sites": [["Zn", "2i", 0.0681, 0.212, 0.3058], ["Cr", "2i", 0.3265, 0.407, 0.7256], ["P", "2i", 0.1656, 0.7106, 0.2649], ["P", "2i", 0.3921, 0.8626, 0.8202], ["O", "2i", 0.0054, 0.5619, 0.2468], ["O", "2i", 0.048, 0.87, 0.3847], ["O", "2i", 0.2528, 0.718, 0.7684], ["O", "2i", 0.257, 0.8761, 0.0446], ["O", "2i", 0.3494, 0.562, 0.3565], ["O", "2i", 0.385, 0.1032, 0.6879], ["O", "2i", 0.3789, 0.2458, 0.1533]], "relaxed_in": "r²SCAN+U (U = 1 eV on Cr)", "starting_structure": "a calculated one from the Materials Project"}, "values": {"is_altermagnet": false, "largest_spin_moment_within_a_sphere_μB": 3.06}, "ground_state": {"method": "r²SCAN+U", "program": "dft", "energy_above_hull_meV_per_atom": 40, "magnetic_order": "antiferromagnetic"}, "notes_on_the_results": {"notes": ["In the calculated order, spins are opposed in all of the Cr–Cr pairs at 3.32 Å. The real crystal's pattern can be another.", "It isn't an altermagnet, since an inversion takes one spin's atoms to the other's, which makes the two spins' bands the same at every k-point. None of the orders that were searched is one.", "The remaining notes are on the crystal's structure and ground state.", "Another structure of this formula, one from the Materials Project in space group P-1 too but with its atoms arranged differently, lies 12 meV per atom below the crystal."]}}